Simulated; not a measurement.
{"formula": "CsRbSr2As2", "space_group": "P4mm", "property": "orbital make-up of the electronic states", "method": {"name": "r²SCAN+rVV10, with Löwdin's projections of the states", "program": "our DFT code", "known_error": "In our tests on 61 crystals, our DFT code and VASP agreed within 0.05 eV on a centre and 1 point on a share nine times in ten, but another choice of orbitals often changes a share by 10 to 60% of itself, and typically moves a centre by 0.1 eV, or by 0.3 for an early metal's d and 0.7 for a metal's p."}, "notes": ["Our DFT code projects the states on free atoms' orbitals, made orthogonal by Löwdin's method, and our own script averages over energy, so counts and shares are approximate.", "A shell's centre is the mean energy of the middle 80% of its filled states, over all its element's atoms, and its marks are the means around their 10% and 90% points. Its count includes its share of the bonds, so a formally empty shell has one too.", "Energies are from the valence-band top, and states are counted down to −17 eV. A shell may have gaps between its marks, so its centre is a mean and needn't be a level. Weight in a distant band can pull a mark far out, and the centre too.", "The shares of the highest filled and the lowest empty state are means over any states that are degenerate with them. Those within 0.3 eV can differ, since a flatter band nearby can outweigh that state.", "The empty d shell of Sr is projected on for the shares, and not for the counts.", "The empty d shell of Cs isn't projected on, so the other atoms' shares take in part of that weight.", "The d shell of Sr is wide enough to take in part of the neighbours' states, so its weight in the filled states can be too high.", "These states are calculated without spin–orbit coupling, which would split Cs 5p and Rb 4p.", "The remaining notes are on the crystal's structure and ground state.", "The gap in r²SCAN+rVV10 is typically 20 to 30% too narrow, by our tests."], "caution": "Some of these results are doubtful; see the notes after them.", "values": {"filled_shells": {"Cs 5p": {"electrons_per_atom": 6.0, "centre_eV": -9.43, "lower_mark_eV": -9.6, "upper_mark_eV": -9.0}, "Rb 4p": {"electrons_per_atom": 6.0, "centre_eV": -12.18, "lower_mark_eV": -12.2, "upper_mark_eV": -12.1}, "As 4s": {"electrons_per_atom": 1.8, "centre_eV": -8.7, "lower_mark_eV": -9.3, "upper_mark_eV": -8.6}, "As 4p": {"electrons_per_atom": 4.9, "centre_eV": -0.66, "lower_mark_eV": -1.4, "upper_mark_eV": -0.3}}, "shares_within_0.3_eV_of_the_valence_band_top_percent": {"As 4p": 86, "Sr 4d": 8, "the rest": 7}, "shares_within_0.3_eV_of_the_conduction_band_bottom_percent": {"As 4s": 22, "As 4p": 5, "Sr 4d": 4, "the rest": 69}, "shares_of_the_highest_filled_state_percent": {"As 4p": 94, "the rest": 6}, "shares_of_the_lowest_empty_state_percent": {"As 4s": 24, "As 4p": 2, "Sr 4d": 1, "the rest": 73}}, "structure": {"cell": {"a": 5.421, "c": 8.104}, "sites": [["Cs", "1a", 0, 0, 0], ["Rb", "1b", 0.5, 0.5, 0.2414], ["Sr", "2c", 0.5, 0, 0.6229], ["As", "1a", 0, 0, 0.4348], ["As", "1b", 0.5, 0.5, 0.8131]], "relaxed_in": "r²SCAN+rVV10", "starting_structure": "a calculated one from the Open Quantum Materials Database"}, "ground_state": {"method": "r²SCAN+rVV10", "program": "our DFT code", "energy_above_hull_meV_per_atom": 16, "magnetic_order": "none"}, "notes_on_the_results": {"notes": ["The highest energy at which Cs 5p holds most of the states is −9.34 eV, and the next band begins 0.25 eV above that. The highest energy at which Rb 4p holds most of the states is −12.14 eV, and the next band begins 2.45 eV above that.", "The rest of the states lies in shells that aren't named, such as most elements' outer s, or in no orbital, as between the atoms. At the conduction-band bottom it is so large that the named shells are a poor description. Most metals' empty p shells aren't projected on, so their neighbours' counts and shares take in part of that weight."]}, "run_times": {"this_property": ["Our DFT code, r²SCAN+rVV10 single point with density of states, 2 runs (6 atoms, 75 k-points, 700-point k-mesh for the density of states): 16 to 22 s each on 16 vCPUs (Intel Xeon).", "Of these, the runs added for the analysis of the shells (methods run: r²SCAN+rVV10) used 5.9 vCPU-minutes.", "Of these, the runs added for the analysis of the band edges (methods run: r²SCAN+rVV10) used 4.3 vCPU-minutes.", "A calculation may also rest on runs that weren't added for it."]}}